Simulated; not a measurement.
{"formula": "Mg(H2PO4)2·2H2O", "space_group": "P2_1/c", "property": "dielectric response", "method": {"name": "r²SCAN perturbation theory for the field, and r²SCAN+rVV10 finite displacements for the vibrations, at 0 K", "program": "dft"}, "notes": ["Harmonic stretches of bonds to H lie several per cent above the real ones.", "Any group that turns in the real crystal, and would add to the static permittivity, is held here in one orientation.", "The indices and the reflectance, at normal incidence, hold well below the gap and above the vibrations, and the polarisability is by Clausius and Mossotti's relation. A single permittivity is a mean over directions, and the single index and the reflectance follow from the mean electronic permittivity. The principal indices are listed lowest first, and the birefringence is their spread.", "Tensors have x along a and y in the plane of a and b, and a Born tensor is that of the atom at its site's listed position, with a row for each direction of the field. An element's sites are numbered in the structure's order.", "The listed frequencies are harmonic, at Γ and transverse, with each degenerate set given once. Stability away from Γ wasn't calculated.", "The remaining notes are on the crystal's structure and ground state.", "The gap in r²SCAN+rVV10 is typically 20 to 30% too narrow, by our tests."], "structure": {"cell": {"a": 5.225, "b": 9.89, "c": 8.53, "beta": 123.78}, "sites": [["Mg", "2a", 0, 0, 0], ["H", "4e", 0.1164, 0.2182, 0.5046], ["H", "4e", 0.4021, 0.5759, 0.3361], ["H", "4e", 0.4153, 0.0465, 0.7287], ["H", "4e", 0.4659, 0.6125, 0.1055], ["P", "4e", 0.1019, 0.714, 0.8425], ["O", "4e", 0.0069, 0.163, 0.8519], ["O", "4e", 0.1288, 0.1614, 0.6063], ["O", "4e", 0.1246, 0.6336, 0.3622], ["O", "4e", 0.4229, 0.6471, 0.9834], ["O", "4e", 0.4681, 0.0355, 0.2036]], "relaxed_in": "r²SCAN+rVV10", "starting_structure": "a calculated one from the Materials Project"}, "values": {"static_permittivity": 5.07, "electronic_permittivity": 2.38, "ionic_permittivity": 2.69, "refractive_index": 1.54, "principal_refractive_indices": [1.517, 1.537, 1.573], "birefringence": 0.055, "reflectance_below_the_gap": 0.046, "electronic_polarisability_Å3_per_formula_unit": 13.8, "static_permittivity_tensor": [[4.74, 0, -0.07], [0, 4.88, 0], [-0.07, 0, 5.58]], "electronic_permittivity_tensor": [[2.35, 0, -0.08], [0, 2.36, 0], [-0.08, 0, 2.43]], "born_charges_e": [{"site": "Mg", "mean": 2.21, "tensor": [[2.07, -0.02, 0.01], [-0.1, 2.39, 0.09], [-0.08, -0.15, 2.16]]}, {"site": "H1", "mean": 0.78, "tensor": [[0.56, 0.3, -0.37], [0.18, 0.68, -0.4], [-0.29, -0.65, 1.1]]}, {"site": "H2", "mean": 0.69, "tensor": [[1.09, -0.39, -0.17], [-0.52, 0.56, 0.11], [-0.18, 0.11, 0.4]]}, {"site": "H3", "mean": 0.66, "tensor": [[0.55, -0.3, 0.2], [-0.25, 0.89, -0.33], [0.14, -0.27, 0.54]]}, {"site": "H4", "mean": 0.76, "tensor": [[0.45, 0.13, -0.19], [0.2, 0.6, -0.47], [-0.31, -0.43, 1.22]]}, {"site": "P", "mean": 3.28, "tensor": [[3.14, -0.05, -0.23], [-0.18, 3.21, -0.05], [-0.09, -0.02, 3.51]]}, {"site": "O1", "mean": -1.59, "tensor": [[-1.09, -0.06, 0.44], [-0.11, -1.44, 0.15], [0.36, 0.15, -2.24]]}, {"site": "O2", "mean": -1.48, "tensor": [[-1.85, 0.23, 0.38], [0.25, -1.21, 0.28], [0.39, 0.34, -1.37]]}, {"site": "O3", "mean": -1.56, "tensor": [[-1.43, 0.13, 0.12], [0.11, -2.11, 0.17], [0.2, 0.11, -1.12]]}, {"site": "O4", "mean": -1.37, "tensor": [[-1.18, 0.18, -0.21], [0.18, -1.12, 0.54], [-0.28, 0.51, -1.81]]}, {"site": "O5", "mean": -1.27, "tensor": [[-1.26, -0.02, 0.02], [-0.13, -1.25, 0], [0.11, -0.01, -1.31]]}], "infrared_active_frequencies_cm-1": [84, 85, 106, 107, 122, 163, 181, 192, 195, 208, 228, 263, 271, 278, 283, 311, 330, 342, 347, 376, 378, 403, 409, 445, 463, 495, 497, 507, 530, 556, 561, 598, 620, 709, 722, 868, 874, 883, 891, 931, 935, 950, 955, 959, 988, 1049, 1084, 1110, 1153, 1202, 1205, 1211, 1282, 1682, 1683, 2945, 2980, 3048, 3106, 3196, 3239, 3388, 3405], "permittivity_that_each_adds": [0.13, 0.0, 0.07, 0.01, 0.0, 0.18, 0.05, 0.09, 0.08, 0.02, 0.15, 0.05, 0.01, 0.13, 0.13, 0.08, 0.0, 0.1, 0.13, 0.06, 0.03, 0.07, 0.01, 0.03, 0.0, 0.05, 0.16, 0.01, 0.08, 0.02, 0.02, 0.01, 0.01, 0.02, 0.01, 0.03, 0.01, 0.03, 0.01, 0.0, 0.02, 0.08, 0.0, 0.04, 0.0, 0.1, 0.06, 0.0, 0.04, 0.0, 0.01, 0.02, 0.04, 0.02, 0.0, 0.04, 0.02, 0.05, 0.0, 0.02, 0.01, 0.01, 0.01], "other_optical_frequencies_cm-1": [78, 87, 91, 101, 110, 131, 148, 165, 168, 198, 221, 242, 251, 259, 300, 303, 325, 356, 377, 391, 403, 433, 489, 504, 513, 519, 556, 563, 617, 626, 688, 695, 863, 876, 905, 905, 953, 970, 971, 976, 982, 990, 1059, 1113, 1123, 1132, 1206, 1213, 1215, 1329, 1676, 1680, 2946, 3002, 3045, 3075, 3183, 3194, 3390, 3406], "highest_polar_longitudinal_frequency_cm-1": 3430}, "ground_state": {"method": "r²SCAN+rVV10", "program": "dft", "energy_above_hull_meV_per_atom": 0, "magnetic_order": "none"}, "notes_on_the_results": {"notes": ["Light that passes straight through the layers has indices of 1.537 and 1.573, which differ by 0.035.", "For a field straight across the layers the static permittivity is 4.94. Of the 2.69 that the ions add to the mean permittivity, 0.18 comes from the vibration at 163 cm⁻¹ (kinetic energy 85% O). The lowest vibration that adds 0.1 or more is at 84 cm⁻¹ (92% O), and adds 0.13. The polar vibrations' mean frequency, weighted by what each adds and taken over inverse squares, is 227 cm⁻¹.", "The lowest optical vibration's kinetic energy is 78% O and 20% P, and the highest one's 95% H.", "The structure's symmetry forbids piezoelectricity."], "on_the_method": {"known_error": "In our tests against measurements, in r²SCAN, electronic permittivities of main-group and closed-shell compounds were typically 4% too high (65 crystals), and static ones under 20 were 4% off (85, mostly measured at room temperature), but no tested crystal was molecular or hydrogen-bonded."}}, "run_times": {"this_property": ["r²SCAN+rVV10 finite-difference Γ-point phonons with their ground state (42 atoms, 36 k-points): 8.3 min on 16 vCPUs (Intel Xeon).", "r²SCAN DFPT permittivity and Born charges with their ground state (42 atoms, 36 k-points, further k-points of its own for the field's response): 24 s on 16 vCPUs (Intel Xeon).", "Together these used 2.3 vCPU-hours."]}}